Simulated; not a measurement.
{"formula": "Ga2SeS2", "space_group": "I4_1md", "property": "piezoelectric response", "method": {"name": "r²SCAN+rVV10, from the Berry phases and stresses of strained cells, the Born charges and the vibrations at Γ, at 0 K, with the response to a field in r²SCAN", "program": "dft", "known_error": "In our tests of r²SCAN on three crystals like wurtzite, d₃₃ was 2 to 20% from the measured one, and a soft crystal's coefficients, or those whose electrons' and atoms' parts largely cancel, can be much further off."}, "notes": ["The coefficients are the independent ones of one domain, in Voigt's notation, with x along a and y in the plane of a and b. e is for a held strain, and d for a free crystal. Both change sign in the inverted crystal.", "The remaining notes are on the crystal's structure and ground state.", "The gap in r²SCAN+rVV10 is typically 20 to 30% too narrow, by our tests."], "values": {"largest_longitudinal_e_C_per_m2": 0.1, "largest_longitudinal_d_pC_per_N": 2.0, "largest_shear_d_pC_per_N": 3.5, "size_of_hydrostatic_d_pC_per_N": 1.3, "largest_longitudinal_g_mV_m_per_N": 33.9, "largest_thickness_coupling_k2_percent": 0.2, "largest_shear_thickness_coupling_k2_percent": 0.6, "largest_clamped_film_e31f_C_per_m2": 0.14, "largest_harvesting_figure_GPa": 0.35, "e_C_per_m2": {"e15": -0.08, "e31": -0.13, "e33": 0.07}, "d_pC_per_N": {"d15": -3.1, "d31": -1.7, "d33": 2.0}, "elastic_constants_GPa": {"C11": 79.4, "C12": 14.6, "C13": 14.7, "C33": 56.1, "C44": 25.1, "C66": 12.8}}, "structure": {"cell": {"a": 6.854, "c": 10.354}, "sites": [["Ga", "8b", 0, 0.2292, 0], ["Se", "4a", 0, 0, 0.6108], ["S", "8b", 0, 0.252, 0.2198]], "relaxed_in": "r²SCAN+rVV10", "starting_structure": "a calculated one from the Open Quantum Materials Database"}, "ground_state": {"method": "r²SCAN+rVV10", "program": "dft", "energy_above_hull_meV_per_atom": 9, "magnetic_order": "none"}, "notes_on_the_results": {"notes": ["The longitudinal e is largest in size along any direction 59° from c, at −0.10 C/m². Of that, +0.13 comes from the electrons with the atoms held, and −0.23 from the atoms' shifts, to which the vibration at 253 cm⁻¹ (59% Se, 29% Ga and 13% S, by kinetic energy) gives −0.18.", "A plate's most nearly longitudinal thickness vibration has a coupling k² of up to 0.2%, with the plate's normal along (x, y, z) = (0.60, 0.60, 0.53). Along it, the static permittivity with the cell held is 7.7, and the stiffness against stretching is 62 GPa. A shear thickness vibration's k² is up to 0.6%, with the normal along (x, y, z) = (0.35, 0.35, 0.87). Its motion is along (x, y, z) = (0.59, 0.59, −0.55), with an e of 0.09 C/m² in size and a stiffness at zero field of 22.4 GPa. The static permittivity along that normal is 7.1.", "In a film that its substrate holds in the plane, the transverse coefficient e₃₁,f, which is the charge on its faces for a stretch in the plane, is up to 0.14 C/m² in size, with the film's normal along c. With that normal, e₃₁,f is −0.14 C/m² for any stretch in the plane. Of the −0.14, +0.34 comes from the electrons with the atoms held, and −0.48 from the atoms' shifts, to which the vibration at 339 cm⁻¹ (78% S and 22% Ga, by kinetic energy) gives −0.55. The harvesting figure e₃₁,f²/ε is up to 0.35 GPa, with the normal along c, where the film's relative permittivity is 6.7.", "In size, the largest longitudinal d is 2.0 pC/N, along c. The largest voltage coefficient g of a plate with electrodes on its faces, which is d over the free crystal's permittivity, both along its normal, is 33.9 mV m/N, along c. The largest shear coefficient of any cut is 3.5 pC/N in size, with the field along any direction 31° from c, and the shear in a plane that contains the field. The hydrostatic coefficient, which is the polarisation that an equal pressure on all sides gives, is 1.3 pC/N in size. For a field along the polar axis, in whichever sense gives the larger result, the least of the three principal strain coefficients is −1.7 pC/N."]}, "run_times": {"this_property": ["r²SCAN+rVV10 finite-difference Γ-point phonons with their ground state (10 atoms, 75 k-points): 51 s on 16 vCPUs (AMD EPYC).", "r²SCAN DFPT permittivity and Born charges with their ground state (10 atoms, 75 k-points, further k-points of its own for the field's response): 14 s on 16 vCPUs (AMD EPYC).", "r²SCAN+rVV10 single point with Berry-phase polarisation, 5 runs (10 atoms, 4×4×4 k-mesh): 12 to 16 s each on 4 vCPUs (AMD EPYC), summing to 71 s.", "Together these used 22 vCPU-minutes."]}}